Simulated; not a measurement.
{"series": "Core levels after adsorption of TaCl5 on amorphous SiO₂", "what_changes": "how the surface is ended", "about": "These values are gathered from the members' own records, and the series may have further members that aren't given here. A pair of members is compared in the methods that have both. The methods disagree on it if two put it in opposite orders, each by more than any stated margin, and it's otherwise too close to tell if one is within that margin. Signs are counted likewise. A percentage is null where the mean size is within the margin. Agreement between methods doesn't show that they're right.", "quantities": [{"quantity": "Ta 4f7/2 binding energy from the clean face's vacuum level, in eV", "methods_and_checks": ["Plane-wave PAW DFT in VASP 6.6.1, as the difference of total energies with and without a core hole, corrected on a surface for the hole's periodic images. Each functional takes the same structure, which r²SCAN+rVV10 in our DFT code relaxed, mostly from a learned potential's proposal. Each element's binding energies are tied to one measured line, so the functionals' agreement on their size shows little, and it's their changes between members that test them. The runs have a frozen core, and on our test molecules r²SCAN's 2p shifts of Al, Si, P and S were on average 6 to 7% larger than all-electron PySCF's, by up to 0.6 eV, and some metals' were off by as large a share or more. A small shift whose initial- and final-state parts nearly cancel can be off by a larger one. A member with unlike atoms of an element gives the sort that its note names. Unless the quantity names an element, that atom can be of another element from one member to the next, as the one that binds comes first. Outside metals each face has its own zero, its vacuum level, so a change of binding energy between faces includes that of their potentials, and spectra wouldn't show it as it stands. Members can differ in their site and coverage, and their own records have the known errors."], "members": [{"member": "amorphous SiO₂ with 4.1 Si–CH₃ per nm²", "note": "4f7/2 of Ta in TaCl5, bonded to 5 Cl, and to O of the surface; its sort is unchecked against measurements", "r²SCAN": 32.44, "HSE06": 32.49, "PBEsol": 31.78}, {"member": "amorphous SiO₂ with 4.1 OH per nm²", "note": "4f7/2 of Ta in TaCl5, bonded to 5 Cl, and to O of the surface; its sort is unchecked against measurements", "r²SCAN": 32.87, "HSE06": 32.91, "PBEsol": 32.21}, {"member": "dried amorphous SiO₂, with strained, exposed Si and 1.4 free OH per nm²", "note": "4f7/2 of Ta in TaCl5, bonded to 5 Cl, and to O of the surface; its sort is unchecked against measurements", "r²SCAN": 31.53, "HSE06": 31.57, "PBEsol": 30.9}], "agreement": {"margin": 0.1, "all methods": {"on_each_member's_sign": {"agree": 3, "disagree": 0}, "on_each_pair's_order": {"agree": 3, "disagree": 0}}, "HSE06 against r²SCAN": {"on_each_member's_sign": {"agree": 3, "disagree": 0}, "on_each_pair's_order": {"agree": 3, "disagree": 0}, "mean_difference": 0.0433, "mean_absolute_difference_as_percent_of_the_mean_size": 0.1, "mean_absolute_difference_in_changes_between_members_as_percent_of_their_mean_size": 0.7}, "PBEsol against r²SCAN": {"on_each_member's_sign": {"agree": 3, "disagree": 0}, "on_each_pair's_order": {"agree": 3, "disagree": 0}, "mean_difference": -0.65, "mean_absolute_difference_as_percent_of_the_mean_size": 2.0, "mean_absolute_difference_in_changes_between_members_as_percent_of_their_mean_size": 2.2}}}, {"quantity": "shift from free TaCl5's Ta bonded to 5 Cl, in eV", "methods_and_checks": ["Plane-wave PAW DFT in VASP 6.6.1, as the difference of total energies with and without a core hole, corrected on a surface for the hole's periodic images. Each functional takes the same structure, which r²SCAN+rVV10 in our DFT code relaxed, mostly from a learned potential's proposal. Each element's binding energies are tied to one measured line, so the functionals' agreement on their size shows little, and it's their changes between members that test them. The runs have a frozen core, and on our test molecules r²SCAN's 2p shifts of Al, Si, P and S were on average 6 to 7% larger than all-electron PySCF's, by up to 0.6 eV, and some metals' were off by as large a share or more. A small shift whose initial- and final-state parts nearly cancel can be off by a larger one. A member with unlike atoms of an element gives the sort that its note names. Unless the quantity names an element, that atom can be of another element from one member to the next, as the one that binds comes first. Outside metals each face has its own zero, its vacuum level, so a change of binding energy between faces includes that of their potentials, and spectra wouldn't show it as it stands. Members can differ in their site and coverage, and their own records have the known errors."], "members": [{"member": "amorphous SiO₂ with 4.1 Si–CH₃ per nm²", "note": "4f7/2 of Ta in TaCl5, bonded to 5 Cl, and to O of the surface; counted from free TaCl5's Ta bonded to 5 Cl; its sort is unchecked against measurements", "r²SCAN": -1.4, "HSE06": -1.36, "PBEsol": -1.47}, {"member": "amorphous SiO₂ with 4.1 OH per nm²", "note": "4f7/2 of Ta in TaCl5, bonded to 5 Cl, and to O of the surface; counted from free TaCl5's Ta bonded to 5 Cl; its sort is unchecked against measurements", "r²SCAN": -0.98, "HSE06": -0.93, "PBEsol": -1.04}, {"member": "dried amorphous SiO₂, with strained, exposed Si and 1.4 free OH per nm²", "note": "4f7/2 of Ta in TaCl5, bonded to 5 Cl, and to O of the surface; counted from free TaCl5's Ta bonded to 5 Cl; its sort is unchecked against measurements", "r²SCAN": -2.32, "HSE06": -2.28, "PBEsol": -2.35}], "agreement": {"margin": 0.1, "all methods": {"on_each_member's_sign": {"agree": 3, "disagree": 0}, "on_each_pair's_order": {"agree": 3, "disagree": 0}}, "HSE06 against r²SCAN": {"on_each_member's_sign": {"agree": 3, "disagree": 0}, "on_each_pair's_order": {"agree": 3, "disagree": 0}, "mean_difference": 0.0433, "mean_absolute_difference_as_percent_of_the_mean_size": 2.8, "mean_absolute_difference_in_changes_between_members_as_percent_of_their_mean_size": 0.7}, "PBEsol against r²SCAN": {"on_each_member's_sign": {"agree": 3, "disagree": 0}, "on_each_pair's_order": {"agree": 3, "disagree": 0}, "mean_difference": -0.0533, "mean_absolute_difference_as_percent_of_the_mean_size": 3.4, "mean_absolute_difference_in_changes_between_members_as_percent_of_their_mean_size": 3.0}}}, {"quantity": "Cl 2p3/2 binding energy from the clean face's vacuum level, in eV", "methods_and_checks": ["Plane-wave PAW DFT in VASP 6.6.1, as the difference of total energies with and without a core hole, corrected on a surface for the hole's periodic images. Each functional takes the same structure, which r²SCAN+rVV10 in our DFT code relaxed, mostly from a learned potential's proposal. Each element's binding energies are tied to one measured line, so the functionals' agreement on their size shows little, and it's their changes between members that test them. The runs have a frozen core, and on our test molecules r²SCAN's 2p shifts of Al, Si, P and S were on average 6 to 7% larger than all-electron PySCF's, by up to 0.6 eV, and some metals' were off by as large a share or more. A small shift whose initial- and final-state parts nearly cancel can be off by a larger one. A member with unlike atoms of an element gives the sort that its note names. Unless the quantity names an element, that atom can be of another element from one member to the next, as the one that binds comes first. Outside metals each face has its own zero, its vacuum level, so a change of binding energy between faces includes that of their potentials, and spectra wouldn't show it as it stands. Members can differ in their site and coverage, and their own records have the known errors."], "members": [{"member": "amorphous SiO₂ with 4.1 Si–CH₃ per nm²", "note": "2p3/2 of Cl in TaCl5, bonded to Ta; the mean of 4 at 204.14 and 1 at 204.89 in r²SCAN; its sort is unchecked against measurements", "r²SCAN": 204.29, "HSE06": 204.32, "PBEsol": 204.25}, {"member": "amorphous SiO₂ with 4.1 OH per nm²", "note": "2p3/2 of Cl in TaCl5, bonded to Ta; the mean of 4 at 204.52 and 1 at 205.06 in r²SCAN; its sort is unchecked against measurements", "r²SCAN": 204.63, "HSE06": 204.66, "PBEsol": 204.6}, {"member": "dried amorphous SiO₂, with strained, exposed Si and 1.4 free OH per nm²", "note": "2p3/2 of Cl in TaCl5, bonded to Ta; its sort is unchecked against measurements", "r²SCAN": 203.15, "HSE06": 203.18, "PBEsol": 203.18}], "agreement": {"margin": 0.1, "all methods": {"on_each_member's_sign": {"agree": 3, "disagree": 0}, "on_each_pair's_order": {"agree": 3, "disagree": 0}}, "HSE06 against r²SCAN": {"on_each_member's_sign": {"agree": 3, "disagree": 0}, "on_each_pair's_order": {"agree": 3, "disagree": 0}, "mean_difference": 0.03, "mean_absolute_difference_as_percent_of_the_mean_size": 0.0, "mean_absolute_difference_in_changes_between_members_as_percent_of_their_mean_size": 0.0}, "PBEsol against r²SCAN": {"on_each_member's_sign": {"agree": 3, "disagree": 0}, "on_each_pair's_order": {"agree": 3, "disagree": 0}, "mean_difference": -0.0133, "mean_absolute_difference_as_percent_of_the_mean_size": 0.0, "mean_absolute_difference_in_changes_between_members_as_percent_of_their_mean_size": 4.7}}}, {"quantity": "shift from free TaCl5's Cl bonded to Ta, in eV", "methods_and_checks": ["Plane-wave PAW DFT in VASP 6.6.1, as the difference of total energies with and without a core hole, corrected on a surface for the hole's periodic images. Each functional takes the same structure, which r²SCAN+rVV10 in our DFT code relaxed, mostly from a learned potential's proposal. Each element's binding energies are tied to one measured line, so the functionals' agreement on their size shows little, and it's their changes between members that test them. The runs have a frozen core, and on our test molecules r²SCAN's 2p shifts of Al, Si, P and S were on average 6 to 7% larger than all-electron PySCF's, by up to 0.6 eV, and some metals' were off by as large a share or more. A small shift whose initial- and final-state parts nearly cancel can be off by a larger one. A member with unlike atoms of an element gives the sort that its note names. Unless the quantity names an element, that atom can be of another element from one member to the next, as the one that binds comes first. Outside metals each face has its own zero, its vacuum level, so a change of binding energy between faces includes that of their potentials, and spectra wouldn't show it as it stands. Members can differ in their site and coverage, and their own records have the known errors."], "members": [{"member": "amorphous SiO₂ with 4.1 Si–CH₃ per nm²", "note": "2p3/2 of Cl in TaCl5, bonded to Ta; the mean of 4 at -1.83 and 1 at -1.08 in r²SCAN; counted from free TaCl5's Cl bonded to Ta (the mean of 5 such atoms, at 205.97 eV in r²SCAN, which lie from 205.54 to 206.26); its sort is unchecked against measurements", "r²SCAN": -1.68, "HSE06": -1.69, "PBEsol": -1.72}, {"member": "amorphous SiO₂ with 4.1 OH per nm²", "note": "2p3/2 of Cl in TaCl5, bonded to Ta; the mean of 4 at -1.45 and 1 at -0.91 in r²SCAN; counted from free TaCl5's Cl bonded to Ta (the mean of 5 such atoms, at 205.97 eV in r²SCAN, which lie from 205.54 to 206.26); its sort is unchecked against measurements", "r²SCAN": -1.34, "HSE06": -1.34, "PBEsol": -1.37}, {"member": "dried amorphous SiO₂, with strained, exposed Si and 1.4 free OH per nm²", "note": "2p3/2 of Cl in TaCl5, bonded to Ta; counted from free TaCl5's Cl bonded to Ta (the mean of 5 such atoms, at 205.97 eV in r²SCAN, which lie from 205.54 to 206.26); its sort is unchecked against measurements", "r²SCAN": -2.82, "HSE06": -2.83, "PBEsol": -2.79}], "agreement": {"margin": 0.1, "all methods": {"on_each_member's_sign": {"agree": 3, "disagree": 0}, "on_each_pair's_order": {"agree": 3, "disagree": 0}}, "HSE06 against r²SCAN": {"on_each_member's_sign": {"agree": 3, "disagree": 0}, "on_each_pair's_order": {"agree": 3, "disagree": 0}, "mean_difference": -0.00667, "mean_absolute_difference_as_percent_of_the_mean_size": 0.3, "mean_absolute_difference_in_changes_between_members_as_percent_of_their_mean_size": 0.7}, "PBEsol against r²SCAN": {"on_each_member's_sign": {"agree": 3, "disagree": 0}, "on_each_pair's_order": {"agree": 3, "disagree": 0}, "mean_difference": -0.0133, "mean_absolute_difference_as_percent_of_the_mean_size": 1.7, "mean_absolute_difference_in_changes_between_members_as_percent_of_their_mean_size": 4.7}}}, {"quantity": "shift from the substrate's own line, of a surface atom that the species has changed, in eV", "methods_and_checks": ["Plane-wave PAW DFT in VASP 6.6.1, as the difference of total energies with and without a core hole, corrected on a surface for the hole's periodic images. Each functional takes the same structure, which r²SCAN+rVV10 in our DFT code relaxed, mostly from a learned potential's proposal. Each element's binding energies are tied to one measured line, so the functionals' agreement on their size shows little, and it's their changes between members that test them. The runs have a frozen core, and on our test molecules r²SCAN's 2p shifts of Al, Si, P and S were on average 6 to 7% larger than all-electron PySCF's, by up to 0.6 eV, and some metals' were off by as large a share or more. A small shift whose initial- and final-state parts nearly cancel can be off by a larger one. A member with unlike atoms of an element gives the sort that its note names. Unless the quantity names an element, that atom can be of another element from one member to the next, as the one that binds comes first. Outside metals each face has its own zero, its vacuum level, so a change of binding energy between faces includes that of their potentials, and spectra wouldn't show it as it stands. Members can differ in their site and coverage, and their own records have the known errors."], "members": [{"member": "amorphous SiO₂ with 4.1 Si–CH₃ per nm²", "note": "1s of surface O bonded to 2 Si, and to Ta of the species; its sort is unchecked against measurements", "r²SCAN": 0.43, "HSE06": 0.48, "PBEsol": 0.4}, {"member": "amorphous SiO₂ with 4.1 OH per nm²", "note": "1s of surface O bonded to H and Si, and to Ta of the species; its sort is unchecked against measurements", "r²SCAN": 0.49, "HSE06": 0.55, "PBEsol": 0.46}, {"member": "dried amorphous SiO₂, with strained, exposed Si and 1.4 free OH per nm²", "note": "1s of surface O bonded to Si, and to Ta of the species; its sort is unchecked against measurements", "r²SCAN": -2.17, "HSE06": -2.18, "PBEsol": -2.12}], "agreement": {"margin": 0.1, "all methods": {"on_each_member's_sign": {"agree": 3, "disagree": 0}, "on_each_pair's_order": {"agree": 2, "disagree": 0, "too_close_to_tell": 1}}, "HSE06 against r²SCAN": {"on_each_member's_sign": {"agree": 3, "disagree": 0}, "on_each_pair's_order": {"agree": 2, "disagree": 0, "too_close_to_tell": 1}, "mean_difference": 0.0333, "mean_absolute_difference_as_percent_of_the_mean_size": 3.9, "mean_absolute_difference_in_changes_between_members_as_percent_of_their_mean_size": 2.6}, "PBEsol against r²SCAN": {"on_each_member's_sign": {"agree": 3, "disagree": 0}, "on_each_pair's_order": {"agree": 2, "disagree": 0, "too_close_to_tell": 1}, "mean_difference": -0.00333, "mean_absolute_difference_as_percent_of_the_mean_size": 3.6, "mean_absolute_difference_in_changes_between_members_as_percent_of_their_mean_size": 3.0}}}]}